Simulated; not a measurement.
{"formula": "ErNiIn", "space_group": "P-62m", "property": "plasma frequency and Fermi velocity", "method": {"name": "r²SCAN", "program": "Our DFT code and BoltzTraP2 26.3.1", "known_error": "In our tests on 28 metals, its plasma frequencies missed the measured ones by 13% in the median and were mostly too high, most of all in the magnets Fe and FeSn, at 1.7 and 2.6 times the measured."}, "notes": ["BoltzTraP2 interpolated the bands from 273 irreducible k-points. The sums over the Fermi surface are at 300 K, without spin–orbit coupling. The plasma frequency is Drude's, unscreened. All electrons are taken to have one mean free path λ, which isn't calculated. Correlations that make electrons heavier are left out.", "The remaining notes are on the crystal's structure and ground state.", "Er is calculated as trivalent, with its 4f electrons held in the core, so their moment and levels are left out. Its PAW file is pslibrary's, regenerated with an added f projector that was set by agreement with VASP."], "values": {"plasma_frequency_eV": 3.75, "rms_fermi_velocity_1e5_m_per_s": 3.47, "resistivity_times_mean_free_path_1e-16_ohm_m2": 14.5, "lowest_plasma_frequency_eV": 3.0, "highest_plasma_frequency_eV": 4.92, "resistivity_times_mean_free_path_along_best_axis_1e-16_ohm_m2": 8.86, "resistivity_times_mean_free_path_along_worst_axis_1e-16_ohm_m2": 21.2}, "structure": {"cell": {"a": 7.375, "c": 3.708}, "sites": [["Er", "3f", 0.4104, 0, 0], ["Ni", "1a", 0, 0, 0], ["Ni", "2d", "1/3", "2/3", 0.5], ["In", "3g", 0.7445, 0, 0.5]], "relaxed_in": "r²SCAN", "starting_structure": "a calculated one from the Materials Project"}, "ground_state": {"method": "r²SCAN", "program": "our DFT code", "energy_above_hull_meV_per_atom": 6, "magnetic_order_without_4f_moments": "none"}, "notes_on_the_results": {"notes": ["The plasma frequency is 3.00 eV in the ab plane and 4.92 along c, with a root mean square of 3.75. On their own k-mesh, these sums have 0.87 states per eV and atom at the Fermi level.", "The resistivity times λ is 21.2 × 10⁻¹⁶ Ω m² in the ab plane and 8.86 along c, with a harmonic mean of 14.5."]}, "run_times": {"this_property": ["Our DFT code, r²SCAN single point with band energies, 2 runs (9 atoms, 297 k-points): 30 s (bands at 56 k-points) and 35 s (bands at 120 k-points) on 4 vCPUs (AMD EPYC).", "Our DFT code, r²SCAN single point with band energies, 3 runs (9 atoms, 297 k-points): from 14 s (bands at 273 k-points) to 21 s (bands at 320 k-points) on 16 vCPUs (AMD EPYC), summing to 56 s.", "BoltzTraP2, band interpolation and Boltzmann transport, 3 runs (9 atoms, 6 bands): from 5 s (120 irreducible k-points) to 7 s (273 irreducible k-points) on 4 vCPUs (AMD EPYC), summing to 18 s.", "Together these used 20 vCPU-minutes."]}}